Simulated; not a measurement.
{"formula": "YMnRuC2", "space_group": "I-4m2", "property": "Mössbauer parameters", "of": {"nucleus": "99Ru"}, "method": {"name": "r²SCAN", "program": "dft", "known_error": "In our tests its isomer shifts missed 11 measured ones by 0.06 mm/s on average, of a range of 1.9."}, "notes": ["The parameters are for atoms at rest. Velocities are for the γ ray of 89.4 keV. The coupling is eQVzz, for the excited level's tabulated quadrupole moment Q of +231 mb (Stone, IAEA, INDC(NDS)-0833, 2021).", "The hyperfine field rests on the calculated magnetic order, leaves out its orbital and dipolar parts, which can be as large, and isn't given as a value. In our tests on two oxides, with parallel spins, it was 0.9 and 2.9 times the measured one.", "The isomer shift is against Ru metal, from the density at the nucleus by a straight line that is fitted to the measured shifts of 11 sites. Four of those are complex ions, which we calculated in salts of our own choice. We haven't compared this nucleus's calculated couplings with measured ones.", "The gradients are those of the magnetic state, whose order, uneven filling of the orbitals or slight distortion can give a site a gradient or an asymmetry that the structure's symmetry forbids.", "The remaining notes are on the crystal's structure and ground state.", "r²SCAN can give a metal moments that are too large, or that the real one lacks, and can choose the wrong order."], "caution": "The crystal's structure or ground state is in some doubt; see the notes after the results.", "structure": {"cell": {"a": 3.529, "c": 10.253}, "sites": [["Y", "2a", 0, 0, 0], ["Mn", "2c", 0, 0.5, 0.25], ["Ru", "2d", 0, 0.5, 0.75], ["C", "4e", 0, 0, 0.3559]], "relaxed_in": "r²SCAN", "starting_structure": "a guess, made by putting other elements into a known structure and scaling its cell"}, "values": {"sites": {"Ru": {"isomer_shift_mm_per_s": -0.1, "quadrupole_coupling_mm_per_s": 0.4, "Vzz_1e21_V_per_m2": 5.2, "asymmetry": 0, "Vzz_axis": "along c", "contact_hyperfine_field_T": null}}}, "ground_state": {"method": "r²SCAN", "program": "dft", "energy_above_hull_meV_per_atom": 256, "magnetic_order": "ferromagnetic", "kind_of_order_is_decided_in_this_method": false}, "notes_on_the_results": {"notes": ["At Ru the calculation gives a contact hyperfine field of −9.2 T, counted as positive along the crystal's net spin moment.", "By Löwdin's projections, Ru's d orbitals hold 7.15 electrons, and dxy + dx²−y² − (dxz + dyz)/2 − dz² is −0.17, with z along the axis of Vzz. These counts move charge from anions to cations, so they compare only between sites with like neighbours, and to about 0.03 electron. A positive imbalance makes Vzz more positive, but uneven p orbitals, which aren't counted, often outweigh it.", "The remaining notes are on the crystal's structure and ground state.", "The magnetic order is undecided, since the lowest states are too close to rank with confidence."]}, "run_times": {"this_property": ["r²SCAN single point with electric field gradients (5 atoms, 6,561 k-points, spin-polarised): 41 s on 16 vCPUs (AMD EPYC).", "r²SCAN single point with electric field gradients (5 atoms, 3,087 k-points, spin-polarised): 68 s on 4 vCPUs (AMD EPYC).", "r²SCAN single point (5 atoms, 1,568 k-points, spin-polarised): 49 s on 4 vCPUs (AMD EPYC).", "Together these used 19 vCPU-minutes."]}}